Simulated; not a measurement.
{"property": "hyperfine couplings of a paramagnetic defect, as ESR and ENDOR would see them", "host": "wurtzite GaN", "formula": "GaN", "defect": "Cr on a site of Ga", "symbol": "Cr_Ga", "charge": 1, "spin_S": "1", "method": "Every coupling is calculated by DFT, and not measured, in the plane-wave PAW program VASP 6.6.1 (a patched build), with the tensors as in Szász, Hornos, Marsman and Gali (Phys. Rev. B 88, 075202). Each is under its method's name: the screened hybrid HSE06; DD-PBE0, an unscreened hybrid with a share of 1/ε∞ = 0.184 of exact exchange (with ε∞ from r²SCAN in our DFT code); the meta-GGA r²SCAN; or the GGA PBEsol. With less exact exchange a trapped carrier tends to spread further. The cell has 156 sites, on r²SCAN's lattice from our DFT code, with the Γ point alone, a cutoff of 405 eV and the PAW files Cr_pv, Ga_d_GW and N. The starting structure and the spin came from an earlier search over sites, shapes and spins, in r²SCAN and HSE06 in our DFT code. HSE06 relaxed it at that spin, aiming at forces under 0.05 eV/Å. Each method was then made self-consistent at that one structure and spin, from HSE06's orbitals. To show the one k-point's error, which is probably smaller in the hybrids, PBEsol was also run on a 2×2×2 Monkhorst–Pack mesh. The contact term includes VASP's perturbative term for the core's polarisation at Cr and N, which VASP finds with a GGA's potential in every method. It leaves out the frozen core's polarisation at Ga. No zero-field splitting is given, since this method can't give one for spins on heavier atoms or on separate anions. The calculation is scalar-relativistic, with no spin–orbit coupling, and so has no g shift and no orbital term. It has no vibrations either. Nuclear spins, moments and abundances are from EasySpin's table, after Stone (IAEA INDC(NDS)-0658 and 0650).", "lab_check": "For transition-metal guests' own nuclei, the method missed its check against 28 measured couplings: HSE06's median error in a coupling's size was 39%, with 8 within 30%. DD-PBE0's was 39%, r²SCAN's 51% and PBEsol's 48%. Even the 16 d³ and d⁵ ions of V to Fe, which have little orbital moment, were all too small in size in HSE06, by 30 to 57%. The 5 d⁷ and d⁸ ions of Co, Ni and Cu, whose orbital term is left out, were all too large, by 15 to 216%. For nuclei other than transition-metal guests' own, the method passed its check against 73 measured couplings of 45 centres: HSE06's median error in a coupling's size was 7%, with 65 within 30%. DD-PBE0's was 7%, r²SCAN's 10% and PBEsol's 19%. HSE06's median error in 16 measured quadrupole couplings' sizes was 8%, and 58 of 71 centres had the point group of their source's model. Signs weren't checked, and many of the measured values were read from abstracts or from others' tables. Another 8 measured centres have no finished calculation.", "known_error": "In tests in HSE06 on a few centres, the largest coupling of the atom with the most spin changed by up to 7% in a cell twice as large (5 centres, in SiC, AlN, Si₃N₄ and HfO₂), by up to 3% with a higher cutoff and finer grids (9 centres), and by under 1% when relaxed further (10). In the first two of those tests, weaker couplings changed by up to 11% and 6%. All of those were at the Γ point. For five more centres in smaller cells of InGaZnO₄, In₂O₃ and ZnO, three of them at a mean-value point, the higher cutoff and finer grids changed none by over 4%. In narrower gaps the spin reaches further, and the errors are larger: for Se⁺ in Si, in PBEsol, 512 sites on a mesh changed the nearest Si's coupling by about 20%, and a weaker one by over a factor of two. Each PAW file was tested on a few small radicals or free ions, against all-electron X2C in PySCF in the same functional, with the coupling's operator by our own code. Each isotope below has VASP's error in a for the worst test with s-like spin, and for the worst with pure p or d spin, whose a comes from polarisation alone, where there was such a test. Those errors are percentages of the all-electron HSE06 value, and a positive one lies on the side away from zero. With p or d spin, much of r²SCAN's and PBEsol's difference from HSE06 in a is this error in the core's treatment, so b and the atoms' spins compare the functionals more fairly. The field gradients weren't tested in that way. Quadrupole couplings of B, Zn, Ga, Ge and In may be somewhat off. Searching 47 defects again, with three times the random moves, found a state that was over 0.1 eV lower at 5 of their 154 stable charges (3%), all in oxides.", "definitions": "Couplings are for H = S·A·I, with the state's whole spin S, and include the sign of the isotope's magnetic moment. The isotropic part a is the contact term. The axial part b is half of the dipolar principal value of largest size, so an axial tensor has a + 2b along its axis and a − b across it. At g = 2, 28.0 MHz splits a line by 1 mT. Vzz is the electric field gradient's principal value of largest size, and η is |Vxx − Vyy|/|Vzz|. In the methods other than HSE06, b and Vzz are from the principal values whose axes lie nearest to HSE06's. An atom's spin is the net spin, in electrons, of all the space that is nearer to it than to any other atom, so a vacancy's is shared among its neighbours. The parts by angular momentum are those within its PAW sphere, which misses much of a diffuse orbital and can take in some of a neighbour's. Places are in Å from the defect's middle. They and the axes are in the Cartesian frame of the primitive cell below. A small v is a vacancy.", "notes": ["For Cr in r²SCAN we replaced the core term by that atom's d spin times the ratio of the two in the other methods. ", "Spin lies in the d shell of Cr. Except in high-spin d⁵ and octahedral d³, the missing orbital term can change its couplings by up to a factor of three, or even their sign."], "structure_in_HSE06": {"in_words": "One Cr lies on a 4-fold site of Ga, with 4 N at 1.87 to 1.88 Å.", "atoms_as_element_x_y_z_spin": ["Cr 0.00 0.00 0.00 2.01", "N 0.00 1.77 -0.60 -0.03", "N -1.53 -0.88 -0.60 -0.03", "N 1.53 -0.89 -0.60 -0.03", "N 0.00 0.00 1.88 -0.02"]}, "spin_on_all_atoms_by_element": {"HSE06": {"Cr": 2.01, "Ga": 0.08, "N": -0.1}, "DD-PBE0": {"Cr": 1.97, "Ga": 0.09, "N": -0.06}, "r²SCAN": {"Cr": 1.94, "Ga": 0.1, "N": -0.04}, "PBEsol": {"Cr": 1.85, "Ga": 0.11, "N": 0.04}, "PBEsol on the mesh": {"Cr": 1.85, "Ga": 0.11, "N": 0.04}}, "isotopes": {"⁵³Cr": {"I": "3/2", "γ/2π_MHz/T": -2.411, "Q_barn": -0.15, "natural_abundance_percent": 9.501, "tests_on_radicals": {"with pure d spin": {"all_electron_a_in_HSE06_MHz": 62.9, "VASP's_error_percent": {"HSE06": 1, "r²SCAN": 27, "PBEsol": 7}}}}, "⁶⁹Ga": {"I": "3/2", "γ/2π_MHz/T": 10.248, "Q_barn": 0.171, "natural_abundance_percent": 60.108, "tests_on_radicals": {"with s-like spin": {"all_electron_a_in_HSE06_MHz": 1783, "VASP's_error_percent": {"HSE06": -1, "r²SCAN": -3, "PBEsol": 0}}, "with pure p spin": {"all_electron_a_in_HSE06_MHz": -310, "VASP's_error_percent": {"HSE06": 22, "r²SCAN": 31, "PBEsol": 5}}, "VASP's_error_in_b_in_HSE06_percent": -2}}, "¹⁴N": {"I": "1", "γ/2π_MHz/T": 3.078, "Q_barn": 0.02044, "natural_abundance_percent": 99.632, "tests_on_radicals": {"with s-like spin": {"all_electron_a_in_HSE06_MHz": 127, "VASP's_error_percent": {"HSE06": 2, "r²SCAN": 13, "PBEsol": 5}}, "with pure p spin": {"all_electron_a_in_HSE06_MHz": 26.2, "VASP's_error_percent": {"HSE06": 6, "r²SCAN": 67, "PBEsol": 22}}, "VASP's_error_in_b_in_HSE06_percent": 3}}}, "about_the_shells": "No symmetry was imposed on the runs. The approximate point group has those of the crystal's operations that keep the nearby atoms within 0.07 Å (0.2 Å in a flexible network, if its bonds match), and the main spins and their couplings within 15%, in HSE06 or on a mesh if one was run. Spins and tensors are averaged over it, since the supercell and its k-point often have less symmetry than the defect. Where they split like nuclei by more than that, the group found is too low. A shell is the nuclei of one element that lie about as far from the defect's middle and whose principal values match within about 5% of the largest, by symmetry or by chance. Its values are their mean, and its place, neighbours and axis are those of one of them. Only the defect's own atoms, those with the most spin and the most strongly coupled are given, and none that lies nearly as close to the defect's image in the next cell. The values are for one frozen structure, whose spin can be gathered on fewer atoms than ESR finds. A real centre that hops or tunnels between like distortions shows their average, and one on another of the host's sites may differ.", "approximate_point_group": "C3v", "shells": [{"nucleus": "⁵³Cr", "count": 1, "role": "the defect's own and the one with the most spin in HSE06", "place_Å": "0.00 0.00 0.00", "neighbours": "4 N at 1.87 to 1.88 Å", "spin_on_each_atom": {"HSE06": 2.014, "DD-PBE0": 1.971, "r²SCAN": 1.94, "PBEsol": 1.851, "PBEsol on the mesh": 1.848}, "spin_in_its_sphere_in_HSE06": {"s": 0.021, "p": 0.003, "d": 1.995}, "isotropic_a_MHz": {"HSE06": 18.6, "DD-PBE0": 18.7, "r²SCAN": 13.0, "PBEsol": 19.8, "PBEsol on the mesh": 19.7}, "core's_part_of_a_in_HSE06_MHz": 55.8, "axial_b_MHz": {"HSE06": -1.06, "DD-PBE0": -1.07, "r²SCAN": -1.01, "PBEsol": -1.06, "PBEsol on the mesh": -1.05}, "principal_values_in_HSE06_MHz": [19.7, 19.7, 16.5], "axis_of_b_in_HSE06": "0.00 0.00 1.00", "quadrupole_coupling_eQVzz/h_MHz": {"HSE06": -0.81, "DD-PBE0": -0.89, "r²SCAN": -1.21, "PBEsol": -1.05, "PBEsol on the mesh": -1.13}, "η_in_HSE06": 0.0}, {"nucleus": "⁶⁹Ga", "count": 3, "place_Å": "1.59 -0.92 -2.60", "from_the_nearest_atom_with_the_most_spin_Å": 3.18, "neighbours": "4 N at 1.93 to 2.00 Å", "spin_on_each_atom": {"HSE06": 0.006, "DD-PBE0": 0.007, "r²SCAN": 0.008, "PBEsol": 0.008, "PBEsol on the mesh": 0.008}, "spin_in_its_sphere_in_HSE06": {"s": 0.003, "p": 0.005}, "isotropic_a_MHz": {"HSE06": 26.5, "DD-PBE0": 27.9, "r²SCAN": 33.6, "PBEsol": 36.5, "PBEsol on the mesh": 36.3}, "axial_b_MHz": {"HSE06": 1.81, "DD-PBE0": 1.88, "r²SCAN": 1.95, "PBEsol": 2.1, "PBEsol on the mesh": 2.12}, "principal_values_in_HSE06_MHz": [30.1, 24.7, 24.6], "axis_of_b_in_HSE06": "-0.17 0.10 0.98", "quadrupole_coupling_eQVzz/h_MHz": {"HSE06": 17.8, "DD-PBE0": 17.7, "r²SCAN": 17.2, "PBEsol": 17.1, "PBEsol on the mesh": 17.1}, "η_in_HSE06": 0.06}, {"nucleus": "⁶⁹Ga", "count": 6, "place_Å": "3.20 0.02 0.03", "from_the_nearest_atom_with_the_most_spin_Å": 3.2, "neighbours": "4 N at 1.93 to 1.99 Å", "spin_on_each_atom": {"HSE06": 0.007, "DD-PBE0": 0.007, "r²SCAN": 0.008, "PBEsol": 0.009, "PBEsol on the mesh": 0.009}, "spin_in_its_sphere_in_HSE06": {"s": 0.003, "p": 0.005}, "isotropic_a_MHz": {"HSE06": 24.9, "DD-PBE0": 26.1, "r²SCAN": 31.7, "PBEsol": 33.7, "PBEsol on the mesh": 34.4}, "axial_b_MHz": {"HSE06": 1.64, "DD-PBE0": 1.71, "r²SCAN": 1.78, "PBEsol": 1.93, "PBEsol on the mesh": 1.93}, "principal_values_in_HSE06_MHz": [28.2, 23.3, 23.2], "axis_of_b_in_HSE06": "0.90 0.35 0.27", "quadrupole_coupling_eQVzz/h_MHz": {"HSE06": 15.0, "DD-PBE0": 15.0, "r²SCAN": 14.5, "PBEsol": 14.6, "PBEsol on the mesh": 14.4}, "η_in_HSE06": 0.17}, {"nucleus": "⁶⁹Ga", "count": 3, "place_Å": "1.61 -0.93 2.60", "from_the_nearest_atom_with_the_most_spin_Å": 3.2, "neighbours": "4 N at 1.94 to 1.99 Å", "spin_on_each_atom": {"HSE06": 0.006, "DD-PBE0": 0.006, "r²SCAN": 0.007, "PBEsol": 0.008, "PBEsol on the mesh": 0.008}, "spin_in_its_sphere_in_HSE06": {"s": 0.002, "p": 0.004}, "isotropic_a_MHz": {"HSE06": 21.3, "DD-PBE0": 22.0, "r²SCAN": 26.5, "PBEsol": 27.7, "PBEsol on the mesh": 28.2}, "axial_b_MHz": {"HSE06": 1.48, "DD-PBE0": 1.54, "r²SCAN": 1.59, "PBEsol": 1.74, "PBEsol on the mesh": 1.72}, "principal_values_in_HSE06_MHz": [24.3, 19.8, 19.8], "axis_of_b_in_HSE06": "0.78 -0.45 0.44", "quadrupole_coupling_eQVzz/h_MHz": {"HSE06": 13.9, "DD-PBE0": 13.9, "r²SCAN": 13.5, "PBEsol": 13.7, "PBEsol on the mesh": 13.7}, "η_in_HSE06": 0.29}, {"nucleus": "¹⁴N", "count": 4, "place_Å": "0.00 0.00 1.88", "from_the_nearest_atom_with_the_most_spin_Å": 1.88, "neighbours": "1 Cr at 1.88 Å and 3 Ga at 1.99 Å", "spin_on_each_atom": {"HSE06": -0.026, "DD-PBE0": -0.018, "r²SCAN": -0.013, "PBEsol": 0.002, "PBEsol on the mesh": 0.002}, "spin_in_its_sphere_in_HSE06": {"s": -0.004, "p": -0.033}, "isotropic_a_MHz": {"HSE06": -4.68, "DD-PBE0": -4.13, "r²SCAN": -3.2, "PBEsol": -3.42, "PBEsol on the mesh": -3.42}, "core's_part_of_a_in_HSE06_MHz": 1.09, "axial_b_MHz": {"HSE06": -1.07, "DD-PBE0": -0.96, "r²SCAN": -0.87, "PBEsol": -0.72, "PBEsol on the mesh": -0.73}, "principal_values_in_HSE06_MHz": [-6.83, -3.71, -3.5], "axis_of_b_in_HSE06": "0.00 0.00 1.00", "quadrupole_coupling_eQVzz/h_MHz": {"HSE06": 0.07, "DD-PBE0": 0.07, "r²SCAN": 0.07, "PBEsol": 0.09, "PBEsol on the mesh": 0.09}}, {"nucleus": "⁶⁹Ga", "count": 3, "place_Å": "-4.78 2.76 0.02", "from_the_nearest_atom_with_the_most_spin_Å": 5.52, "neighbours": "4 N at 1.94 to 1.95 Å", "spin_on_each_atom": {"HSE06": 0.0, "DD-PBE0": 0.0, "r²SCAN": 0.0, "PBEsol": 0.0, "PBEsol on the mesh": 0.0}, "isotropic_a_MHz": {"HSE06": 0.98, "DD-PBE0": 1.1, "r²SCAN": 1.23, "PBEsol": 1.49, "PBEsol on the mesh": 1.01}, "axial_b_MHz": {"HSE06": 0.12, "DD-PBE0": 0.12, "r²SCAN": 0.12, "PBEsol": 0.13, "PBEsol on the mesh": 0.13}, "principal_values_in_HSE06_MHz": [1.23, 0.86, 0.85], "axis_of_b_in_HSE06": "0.87 -0.50 -0.04", "quadrupole_coupling_eQVzz/h_MHz": {"HSE06": 2.88, "DD-PBE0": 2.85, "r²SCAN": 2.81, "PBEsol": 2.71, "PBEsol on the mesh": 2.72}, "η_in_HSE06": 0.96}, {"nucleus": "⁶⁹Ga", "count": 6, "place_Å": "-1.59 2.76 -5.17", "from_the_nearest_atom_with_the_most_spin_Å": 6.07, "neighbours": "4 N at 1.94 to 1.96 Å", "spin_on_each_atom": {"HSE06": 0.0, "DD-PBE0": 0.0, "r²SCAN": 0.0, "PBEsol": 0.0, "PBEsol on the mesh": 0.0}, "isotropic_a_MHz": {"HSE06": 0.75, "DD-PBE0": 0.83, "r²SCAN": 1.01, "PBEsol": 1.14, "PBEsol on the mesh": 1.04}, "axial_b_MHz": {"HSE06": 0.08, "DD-PBE0": 0.08, "r²SCAN": 0.08, "PBEsol": 0.09, "PBEsol on the mesh": 0.1}, "principal_values_in_HSE06_MHz": [0.91, 0.68, 0.65], "axis_of_b_in_HSE06": "0.15 -0.42 0.89", "quadrupole_coupling_eQVzz/h_MHz": {"HSE06": 4.47, "DD-PBE0": 4.43, "r²SCAN": 4.41, "PBEsol": 4.22, "PBEsol on the mesh": 4.26}, "η_in_HSE06": 0.07}, {"nucleus": "¹⁴N", "count": 6, "place_Å": "3.19 0.00 1.97", "from_the_nearest_atom_with_the_most_spin_Å": 3.75, "neighbours": "4 Ga at 1.94 to 1.95 Å", "spin_on_each_atom": {"HSE06": 0.002, "DD-PBE0": 0.002, "r²SCAN": 0.002, "PBEsol": 0.003, "PBEsol on the mesh": 0.003}, "spin_in_its_sphere_in_HSE06": {"p": 0.001}, "isotropic_a_MHz": {"HSE06": 0.45, "DD-PBE0": 0.48, "r²SCAN": 0.56, "PBEsol": 0.64, "PBEsol on the mesh": 0.61}, "core's_part_of_a_in_HSE06_MHz": -0.04, "axial_b_MHz": {"HSE06": 0.12, "DD-PBE0": 0.12, "r²SCAN": 0.12, "PBEsol": 0.12, "PBEsol on the mesh": 0.13}, "principal_values_in_HSE06_MHz": [0.69, 0.36, 0.3], "axis_of_b_in_HSE06": "0.81 0.04 0.59", "quadrupole_coupling_eQVzz/h_MHz": {"HSE06": -0.1, "DD-PBE0": -0.1, "r²SCAN": -0.1, "PBEsol": -0.1, "PBEsol on the mesh": -0.09}, "η_in_HSE06": 0.55}], "agreement_between_methods": {"about": "Each is against HSE06. The overlap is 1 − Σ|s − s′|/Σ(|s| + |s′|) over all atoms, and is 1 where their spins are the same. The counts and the mean are over the shells above that have a principal value of 5 MHz or more in HSE06, and the mean is of the changes' sizes, in the principal value whose axis lies nearest to that of HSE06's largest.", "DD-PBE0": {"overlap_of_the_atoms'_spins": 0.98, "shells_with_the_same_sign_of_a": "5 of 5", "same_strongest_shell": true, "mean_change_in_the_largest_principal_value_percent": 5}, "r²SCAN": {"overlap_of_the_atoms'_spins": 0.97, "shells_with_the_same_sign_of_a": "5 of 5", "same_strongest_shell": true, "mean_change_in_the_largest_principal_value_percent": 26}, "PBEsol": {"overlap_of_the_atoms'_spins": 0.92, "shells_with_the_same_sign_of_a": "5 of 5", "same_strongest_shell": true, "mean_change_in_the_largest_principal_value_percent": 26}}, "host_crystal": {"space_group": "P6_3mc", "primitive_cell_Å": ["3.1839 0.0000 0.0000", "-1.5920 2.7574 0.0000", "0.0000 0.0000 5.1846"], "supercell_matrix": [[3, -1, 1], [-2, -3, 2], [1, -2, -2]], "nearest_image_Å": 12.6}, "run_times": ["a rough start in PBEsol or PBEsol+U, an HSE06 relaxation, and the couplings in HSE06 and then in the three other methods, and in PBEsol on a mesh, in VASP (156 atoms): 14,314 s on 32 vCPUs (Intel Xeon)."]}